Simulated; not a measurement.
{"formula": "CsNpV2O8", "space_group": "C2/m", "property": "electric field gradients and quadrupole couplings", "method": {"name": "r²SCAN+U (U = 1 eV on Np and 1 eV on V)", "program": "dft", "known_error": "In our tests on 74 crystals, none a known magnet or with a U, 83 quadrupole couplings lay typically 10% from the measured ones, but small ones can be far off, and in four salts with nearly degenerate d orbitals Fe's Mössbauer splittings were mostly 1.6 to 3 times too large."}, "notes": ["The gradients are for atoms at rest. Vzz is the tensor's principal value of largest size. A coupling is the size of eQVzz/h, for the isotope's tabulated quadrupole moment Q (Stone, IAEA, INDC(NDS)-0833, 2021). A site's number counts its element's sites in the structure's order.", "Spin–orbit coupling is left out, which can move the gradients at and beside Np. In our tests it moved some heavy elements' by next to nothing, and Bi's in Bi₂Se₃ by over half.", "The gradients are those of the magnetic state, whose order, uneven filling of the orbitals or slight distortion can give a site a gradient or an asymmetry that the structure's symmetry forbids. Where it makes a site's atoms differ, the largest is given. An NQR line leaves out the hyperfine field of that order, which would split it.", "The remaining notes are on the crystal's structure and ground state.", "The ground state's moments on neptunium are the spins alone, without the orbital moments that spin–orbit coupling brings. The real moments on neptunium, and their order, may be quite different, or they may vanish.", "r²SCAN+U can choose the wrong magnetic order, or give one to a crystal that really has none."], "caution": "Some of these results are doubtful; see the notes after them.", "values": {"sites": {"Cs": {"Vzz_1e21_V_per_m2": -2.38, "asymmetry": 0.31, "isotope": "133Cs", "quadrupole_coupling_size_MHz": 0.197, "highest_NQR_line_MHz": 0.042}, "Np": {"Vzz_1e21_V_per_m2": null}, "V": {"Vzz_1e21_V_per_m2": 2.69, "asymmetry": 0.97, "isotope": "51V", "quadrupole_coupling_size_MHz": 3.38, "highest_NQR_line_MHz": 0.651}, "O1": {"Vzz_1e21_V_per_m2": 4.4, "asymmetry": 0.2, "isotope": "17O", "quadrupole_coupling_size_MHz": 2.72, "highest_NQR_line_MHz": 0.81}, "O2": {"Vzz_1e21_V_per_m2": 1.05, "asymmetry": 0.63, "isotope": "17O", "quadrupole_coupling_size_MHz": 0.648, "highest_NQR_line_MHz": 0.182}, "O3": {"Vzz_1e21_V_per_m2": 3.38, "asymmetry": 0.53, "isotope": "17O", "quadrupole_coupling_size_MHz": 2.1, "highest_NQR_line_MHz": 0.599}}}, "structure": {"cell": {"a": 9.755, "b": 5.852, "c": 8.526, "beta": 92.45}, "sites": [["Cs", "2a", 0, 0, 0], ["Np", "2c", 0, 0, 0.5], ["V", "4i", 0.3518, 0, 0.7158], ["O", "4i", 0.1913, 0, 0.607], ["O", "4i", 0.3266, 0, 0.9016], ["O", "8j", 0.058, 0.2564, 0.3308]], "relaxed_in": "r²SCAN+U (U = 1 eV on Np and 1 eV on V)", "starting_structure": "a calculated one from the Alexandria database"}, "ground_state": {"method": "r²SCAN+U", "program": "dft", "energy_above_hull_meV_per_atom": 15, "magnetic_order": "ferromagnetic", "kind_of_order_is_decided_in_this_method": false}, "notes_on_the_results": {"notes": ["In 10²¹ V/m², Vzz comes out as −5.63 (asymmetry 0.35) at Np. That isn't given as a value, since the f shell may be partly filled, and this calculation can't be relied on for which of its orbitals are filled.", "By Löwdin's projections, V's d orbitals hold 3.24 electrons, and dxy + dx²−y² − (dxz + dyz)/2 − dz² is +0.15, with z along the axis of Vzz. These counts move charge from anions to cations, so they compare only between sites with like neighbours, and to about 0.03 electron. A positive imbalance makes Vzz more positive, but uneven p orbitals, which aren't counted, often outweigh it.", "Where the asymmetry is near 1, Vzz's sign and axis say little.", "The remaining notes are on the crystal's structure and ground state.", "The magnetic order is undecided, since the lowest states are too close to rank with confidence.", "The electrons with a U may settle in several states, and this is the lowest that a search found in this cell."]}, "run_times": {"this_property": ["r²SCAN+U single point with electric field gradients (12 atoms, 192 k-points, spin-polarised): 26 s on 16 vCPUs (AMD EPYC).", "r²SCAN+U single point (12 atoms, 192 k-points, spin-polarised): 24 s on 16 vCPUs (AMD EPYC).", "Together these used 13 vCPU-minutes."]}}